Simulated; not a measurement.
{"formula": "K2Li2SeS", "space_group": "P4mm", "property": "band gap", "method": {"name": "HSE06, without phonons or spin–orbit coupling, but for the values that name the coupling", "program": "dft", "known_error": "In our tests on 150 semiconductors to which it gave 1 to 4 eV, HSE06 missed the measured gap by 0.3 eV on average, and was up to about 1 eV too narrow in ionic ones."}, "notes": ["In our tests on 16 gaps under 4 eV, HSE06 with the coupling was 0.2 eV narrower than measured on average, and it can be 1 eV narrower in an ionic crystal."], "values": {"band_gap_eV": 3.8, "gap_type": "indirect, but nearly direct", "valence_top_at": "Z", "conduction_bottom_at": "Γ", "least_direct_gap_eV": 3.82, "least_direct_gap_at": "Γ", "band_gap_with_spin_orbit_eV": 3.72}, "structure": {"cell": {"a": 4.404, "c": 7.097}, "sites": [["K", "1a", 0, 0, 0], ["K", "1b", 0.5, 0.5, 0.3196], ["Li", "2c", 0.5, 0, 0.6718], ["Se", "1a", 0, 0, 0.4733], ["S", "1b", 0.5, 0.5, 0.8536]], "relaxed_in": "r²SCAN", "starting_structure": "a calculated one from the Open Quantum Materials Database"}, "ground_state": {"method": "r²SCAN", "program": "dft", "energy_above_hull_meV_per_atom": 6, "band_gap_eV": 3.43, "magnetic_order": "none"}, "notes_on_the_results": {"notes": ["The gap with spin–orbit coupling is HSE06's, less the 0.08 eV that the coupling takes from the gap in r²SCAN on this structure."]}, "run_times": {"this_property": ["HSE06 single point with band energies (6 atoms, 75 k-points, bands at 3 k-points): 11 s on 16 vCPUs (AMD EPYC).", "r²SCAN+SOC single point with band energies (6 atoms, 64 k-points, with a search for the band edges over many further k-points): 9 s on 16 vCPUs (AMD EPYC).", "Together these used 5.3 vCPU-minutes.", "Of these, the runs added for a study of the band edges with spin–orbit coupling (methods run: r²SCAN+SOC) used 2.4 vCPU-minutes.", "A calculation may also rest on runs that weren't added for it."]}}